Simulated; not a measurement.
{"formula": "ZnIn2GeO6", "space_group": "R3", "property": "band gap", "method": {"name": "HSE06, without phonons or spin–orbit coupling, but for the values that name the coupling", "program": "dft", "known_error": "In our tests on 31 oxides and halides of Zn, Cd, Ga, In, Ge, Sn or Sb, HSE06's gap was nearly always narrower than the measured one, by 0.55 eV on average."}, "notes": ["HSE06's band edges were sought on its k-mesh, at points where the ground state's bands lie at or near their edges, and where its own levels pointed to a narrower gap. So a place that symmetry doesn't fix is usually taken from those bands, and is only rough.", "Coordinates of k are in the reciprocal axes of the conventional cell."], "values": {"band_gap_eV": 3.23, "gap_type": "indirect", "valence_top_at": "near k = (0, 0, 0.8)", "conduction_bottom_at": "Γ", "least_direct_gap_eV": 3.35, "least_direct_gap_at": "Γ", "band_gap_with_spin_orbit_eV": 3.23}, "structure": {"cell": {"a": 5.274, "c": 13.934}, "sites": [["Zn", "3a", 0, 0, 0], ["In", "3a", 0, 0, 0.2237], ["In", "3a", 0, 0, 0.7317], ["Ge", "3a", 0, 0, 0.5191], ["O", "9b", 0.0188, 0.726, 0.6114], ["O", "9b", 0.0468, 0.34, 0.1192]], "relaxed_in": "r²SCAN", "starting_structure": "a calculated one from the Alexandria database"}, "ground_state": {"method": "r²SCAN", "program": "dft", "energy_above_hull_meV_per_atom": 45, "band_gap_eV": 2.13, "magnetic_order": "none"}, "notes_on_the_results": {"notes": ["Spin–orbit coupling doesn't change the gap in r²SCAN on this structure, and so is taken not to change HSE06's."]}, "run_times": {"this_property": ["HSE06 single point with band energies (10 atoms, 98 k-points, bands at 3 k-points): 19 s on 16 vCPUs (AMD EPYC).", "r²SCAN+SOC single point with band energies (10 atoms, 98 k-points, with a search for the band edges over many further k-points): 16 s on 16 vCPUs (AMD EPYC).", "Together these used 9.3 vCPU-minutes.", "Of these, the runs added for a study of the band edges with spin–orbit coupling (methods run: r²SCAN+SOC) used 4.3 vCPU-minutes.", "A calculation may also rest on runs that weren't added for it."]}}